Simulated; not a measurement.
{"formula": "CaTiGeO5", "space_group": "C2/c", "property": "infrared spectrum", "method": {"name": "r²SCAN, from the harmonic vibrations at Γ and the Born charges", "program": "dft", "known_error": "In our tests of r²SCAN on 200 measured infrared and Raman lines of 41 crystals, half of the frequencies were within 1.6% and nine in ten within 7%, soft ones worst, but no intensity was compared with a measurement."}, "notes": ["By symmetry, the optical modes are 9Ag + 12Bg, seen in Raman spectra alone; and 11Au + 13Bu, seen in infrared spectra alone.", "The lines are at their harmonic, transverse frequencies, and a negative one is imaginary. Stability away from Γ wasn't calculated. Intensities are areas, averaged over directions and for a mole of the formula as it's written. A relative one has the largest as 100, and is null where symmetry forbids the line. Brackets give the direction of the field that is absorbed. Only the main shares of the kinetic energy are given. A line with no motion named may still stretch bonds.", "The remaining notes are on the crystal's structure and ground state.", "In a wide-gap oxide of Ti, V, Nb, Ta, Mo or W, the gap in r²SCAN is typically 0 to 15% below the measured edge of absorption, by our tests."], "caution": "Some of these results are doubtful; see the notes after them.", "structure": {"cell": {"a": 6.67, "b": 8.881, "c": 7.133, "beta": 113.68}, "sites": [["Ca", "4e", 0, 0.3256, 0.25], ["Ti", "4a", 0, 0, 0], ["Ge", "4e", 0, 0.6815, 0.25], ["O", "4e", 0, 0.0669, 0.25], ["O", "8f", 0.1055, 0.2088, 0.6065], ["O", "8f", 0.1902, 0.4424, 0.921]], "relaxed_in": "r²SCAN", "starting_structure": "a calculated one from the Materials Project"}, "values": {"infrared_active_lines": 24, "strongest_line_cm-1": null, "as_calculated_for_the_unstable_structure": {"strongest_line_cm-1": null, "its_intensity_km_per_mol": null, "total_intensity_km_per_mol": 10940, "highest_polar_longitudinal_frequency_cm-1": 861, "lines": [{"frequency_cm-1": -90, "symmetry": "Bu (⊥ b)", "relative_intensity": 100, "raman_active": false, "kinetic_energy": "Ti 77%, O 16%"}, {"frequency_cm-1": 75, "symmetry": "Bg", "relative_intensity": null, "raman_active": true, "kinetic_energy": "O 51%, Ca 43%"}, {"frequency_cm-1": 110, "symmetry": "Bu (⊥ b)", "relative_intensity": 3, "raman_active": false, "kinetic_energy": "Ca 70%, Ti 16%"}, {"frequency_cm-1": 123, "symmetry": "Bg", "relative_intensity": null, "raman_active": true, "kinetic_energy": "Ge 36%, Ca 34%, O 29%"}, {"frequency_cm-1": 144, "symmetry": "Ag", "relative_intensity": null, "raman_active": true, "kinetic_energy": "O 44%, Ge 40%, Ca 16%"}, {"frequency_cm-1": 153, "symmetry": "Au (∥ b)", "relative_intensity": 0, "raman_active": false, "kinetic_energy": "O 51%, Ti 30%"}, {"frequency_cm-1": 162, "symmetry": "Bu (⊥ b)", "relative_intensity": 10, "raman_active": false, "kinetic_energy": "O 42%, Ti 21%, Ca 19%"}, {"frequency_cm-1": 169, "symmetry": "Bg", "relative_intensity": null, "raman_active": true, "kinetic_energy": "O 49%, Ca 26%, Ge 25%"}, {"frequency_cm-1": 196, "symmetry": "Bu (⊥ b)", "relative_intensity": 8, "raman_active": false, "kinetic_energy": "O 52%, Ca 24%"}, {"frequency_cm-1": 203, "symmetry": "Bg", "relative_intensity": null, "raman_active": true, "kinetic_energy": "O 39%, Ca 37%, Ge 24%"}, {"frequency_cm-1": 207, "symmetry": "Bu (⊥ b)", "relative_intensity": 9, "raman_active": false, "kinetic_energy": "O 57%, Ca 30%"}, {"frequency_cm-1": 227, "symmetry": "Au (∥ b)", "relative_intensity": 2, "raman_active": false, "kinetic_energy": "O 54%, Ca 24%, Ge 16%"}, {"frequency_cm-1": 243, "symmetry": "Bg", "relative_intensity": null, "raman_active": true, "kinetic_energy": "Ca 51%, Ge 30%, O 19%"}, {"frequency_cm-1": 243, "symmetry": "Ag", "relative_intensity": null, "raman_active": true, "kinetic_energy": "Ca 48%, O 33%, Ge 20%"}, {"frequency_cm-1": 263, "symmetry": "Ag", "relative_intensity": null, "raman_active": true, "kinetic_energy": "O 62%, Ca 31%"}, {"frequency_cm-1": 269, "symmetry": "Bu (⊥ b)", "relative_intensity": 60, "raman_active": false, "kinetic_energy": "O 69%, Ti 21%"}, {"frequency_cm-1": 270, "symmetry": "Au (∥ b)", "relative_intensity": 35, "raman_active": false, "kinetic_energy": "O 50%, Ti 29%, Ca 21%"}, {"frequency_cm-1": 290, "symmetry": "Bu (⊥ b)", "relative_intensity": 8, "raman_active": false, "kinetic_energy": "O 57%, Ti 28%"}, {"frequency_cm-1": 305, "symmetry": "Bg", "relative_intensity": null, "raman_active": true, "kinetic_energy": "O 81%, Ge 17%"}, {"frequency_cm-1": 307, "symmetry": "Bu (⊥ b)", "relative_intensity": 11, "raman_active": false, "kinetic_energy": "O 62%, Ti 31%"}, {"frequency_cm-1": 308, "symmetry": "Au (∥ b)", "relative_intensity": 4, "raman_active": false, "kinetic_energy": "O 50%, Ti 23%, Ca 19%"}, {"frequency_cm-1": 319, "symmetry": "Au (∥ b)", "relative_intensity": 20, "raman_active": false, "kinetic_energy": "Ti 57%, O 40%"}, {"frequency_cm-1": 332, "symmetry": "Bg", "relative_intensity": null, "raman_active": true, "kinetic_energy": "O 88%"}, {"frequency_cm-1": 337, "symmetry": "Ag", "relative_intensity": null, "raman_active": true, "kinetic_energy": "O 100%"}, {"frequency_cm-1": 372, "symmetry": "Au (∥ b)", "relative_intensity": 11, "raman_active": false, "kinetic_energy": "O 72%, Ti 26%"}, {"frequency_cm-1": 373, "symmetry": "Bu (⊥ b)", "relative_intensity": 26, "raman_active": false, "kinetic_energy": "Ti 38%, O 34%, Ge 25%"}, {"frequency_cm-1": 395, "symmetry": "Ag", "relative_intensity": null, "raman_active": true, "kinetic_energy": "O 90%"}, {"frequency_cm-1": 421, "symmetry": "Au (∥ b)", "relative_intensity": 1, "raman_active": false, "kinetic_energy": "O 71%, Ti 15%"}, {"frequency_cm-1": 428, "symmetry": "Ag", "relative_intensity": null, "raman_active": true, "kinetic_energy": "O 93%"}, {"frequency_cm-1": 429, "symmetry": "Bu (⊥ b)", "relative_intensity": 33, "raman_active": false, "kinetic_energy": "O 78%"}, {"frequency_cm-1": 438, "symmetry": "Au (∥ b)", "relative_intensity": 1, "raman_active": false, "kinetic_energy": "O 67%, Ti 23%"}, {"frequency_cm-1": 439, "symmetry": "Bg", "relative_intensity": null, "raman_active": true, "kinetic_energy": "O 83%"}, {"frequency_cm-1": 466, "symmetry": "Bu (⊥ b)", "relative_intensity": 19, "raman_active": false, "kinetic_energy": "O 84%"}, {"frequency_cm-1": 469, "symmetry": "Bg", "relative_intensity": null, "raman_active": true, "kinetic_energy": "O 90%"}, {"frequency_cm-1": 494, "symmetry": "Ag", "relative_intensity": null, "raman_active": true, "kinetic_energy": "O 92%"}, {"frequency_cm-1": 562, "symmetry": "Au (∥ b)", "relative_intensity": 7, "raman_active": false, "kinetic_energy": "Ti 69%, O 30%"}, {"frequency_cm-1": 686, "symmetry": "Bg", "relative_intensity": null, "raman_active": true, "kinetic_energy": "O 92%"}, {"frequency_cm-1": 689, "symmetry": "Bu (⊥ b)", "relative_intensity": 37, "raman_active": false, "kinetic_energy": "O 84%, Ge 16%", "motion": "stretches Ge–O"}, {"frequency_cm-1": 713, "symmetry": "Au (∥ b)", "relative_intensity": 35, "raman_active": false, "kinetic_energy": "O 84%, Ge 16%", "motion": "stretches Ge–O"}, {"frequency_cm-1": 722, "symmetry": "Bg", "relative_intensity": null, "raman_active": true, "kinetic_energy": "O 87%", "motion": "stretches Ge–O"}, {"frequency_cm-1": 743, "symmetry": "Ag", "relative_intensity": null, "raman_active": true, "kinetic_energy": "O 87%", "motion": "stretches Ge–O"}, {"frequency_cm-1": 752, "symmetry": "Bu (⊥ b)", "relative_intensity": 18, "raman_active": false, "kinetic_energy": "O 87%", "motion": "stretches Ge–O"}, {"frequency_cm-1": 821, "symmetry": "Au (∥ b)", "relative_intensity": 0, "raman_active": false, "kinetic_energy": "O 97%", "motion": "stretches Ge–O"}, {"frequency_cm-1": 844, "symmetry": "Ag", "relative_intensity": null, "raman_active": true, "kinetic_energy": "O 99%", "motion": "stretches Ge–O"}, {"frequency_cm-1": 882, "symmetry": "Bg", "relative_intensity": null, "raman_active": true, "kinetic_energy": "O 93%", "motion": "stretches Ge–O"}]}}, "ground_state": {"method": "r²SCAN", "program": "dft", "energy_above_hull_meV_per_atom": 0, "magnetic_order": "none"}, "notes_on_the_results": {"notes": ["The mode at 90i cm⁻¹ would give the strongest line if its frequency were real. No line or strength counts as a value, since the structure is unstable.", "The Born charges, as means over directions and each element's atoms, are 2.48 for Ca, 6.23 for Ti, 3.64 for Ge and −2.47 for O.", "An imaginary frequency means that in r²SCAN the crystal would distort along that vibration. Moving the atoms along the vibration at 90i cm⁻¹ would lower the space group to Cc."]}, "run_times": {"this_property": ["r²SCAN DFPT Γ-point phonons, permittivity and Born charges with their ground state (16 atoms, 48 k-points, 48-point k-mesh for the density and further k-points of its own for the field's response): 43 s on 16 vCPUs (AMD EPYC)."]}}